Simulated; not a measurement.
{"material": "amorphous SiO₂/largely crystalline HfO₂ with an oxide layer of 75% Gd and 25% Ra", "family": "dipole layers between amorphous silica and largely crystalline hafnia", "design": {"dopant": "Gd", "codopant": "Ra", "share": 25}, "added_cations_1e14_per_cm2": {"Gd": 5.44, "Ra": 1.81}, "method": "Learned potentials made this structure. NEP89 quenched the two films, and PET-MAD relaxed them, and then, with every mass set to 25 u, melted the middle of the stack at 5000 K, held it at 3200 K for 4.5 ps, cooled it to 1400 K in 9 ps and then to 100 K, and relaxed it. r²SCAN in VASP at 420 eV (PAW, Γ point, dipole correction) then relaxed it for up to 12 steps, towards 0.12 eV/Å. Atoms tagged 0 stayed where the potentials put them, and those tagged 2 moved as one body. A threshold shift is the vacuum step of a blank, which is the same stack with a layer of HfO₂, less this stack's. The learned potential is poor for open 4f shells, so it melted Y in place of Gd, and only the DFT relaxation tells the two apart. There Gd is trivalent, with its 4f electrons held in the core, so their levels are left out of the gap. Our DFT code has no PAW file of Eu, Gd or Yb with 4f in the core, so VASP calculated these cells. The undoped ones are our DFT code's.", "check_against_measurements": "This method missed its check: for six elements, differences between mean shifts were 0.32 V off, where 0.25 was allowed and predicting no change gives 0.44. That supports a large change's direction, and not its size. The other quantities are unchecked. Measured with Gd alone, in other stacks: about −0.35 V from a cap of unknown dose, though +0.11 V without the gate's silicon overlayer (Caraveo-Frescas et al., Applied Physics Letters, 2012). No measured shift was compared for Ra.", "limits": "There is no silicon channel, gate metal or fixed charge, and the layer was put at the interface by hand. The potentials have no explicit long-range electrostatics. PET-MAD's energies favour large dipoles more than r²SCAN's do, so it probably exaggerates differences between layers. The slab's free faces can set its gap. The melt's height is fixed by an assumed volume for each oxide, which the added thickness mostly repeats.", "note": "This is one small glass. Its step scatters from glass to glass by 0.6 to 1.2 V, depending on the layer, so only the mean of many is a prediction. A state's shares are of its weight inside VASP's PAW spheres, and another division would give other shares.", "zero_of_the_shifts": "The blank only adds HfO₂ to HfO₂, which should shift nothing, yet its vacuum step lies 0.26 ± 0.05 V from that of the stack with no layer, for an unknown cause. So the zero of these shifts is unsure by about that much, and those from the blank were mostly more negative than the measured ones.", "threshold_shift_of_all_cells_V": {"mean": -0.665, "standard_error": 0.073, "cells": 128, "mean_from_the_stack_with_no_layer": -0.4}, "r2SCAN": {"vacuum_step_hafnia_less_silica_eV": -1.429, "slab_gap_eV": 4.006, "highest_filled_state_shares": {"O": 0.96, "Si": 0.0, "Hf": 0.01, "Gd": 0.02, "Ra": 0.01}, "lowest_empty_state_shares": {"O": 0.14, "Si": 0.0, "Hf": 0.86, "Gd": 0.0, "Ra": 0.0}, "threshold_shift_V": 0.007, "largest_force_left_eV_per_angstrom": 0.232, "dopants": {"Gd": {"effective_coordination_number": 5.22, "oxygen_bond_angstrom": 2.277, "share_of_its_oxygens_on_Si": 0.43, "share_of_its_oxygens_on_Hf": 0.57}, "Ra": {"effective_coordination_number": 5.73, "oxygen_bond_angstrom": 2.89, "share_of_its_oxygens_on_Si": 0.45, "share_of_its_oxygens_on_Hf": 0.64}}, "Si_O_Si_bridges": 42, "oxygens_on_one_Si": 12, "O_O_bonds": 0}, "structure_from_the_learned_potentials": {"cell_angstrom": [10.5, 10.5, 30.0], "elements": "O O Si O O O O O O Si Si O Si Si Si O O O Si O O O Si O O O Si Si O O Si O O O Si O Si O O Si O O O O O Si O Si O Si Si O O Si Si Si O O O O O Si O O O O Si Si O O O O Hf Hf O Hf O O Hf O Hf O O Hf Hf O Hf O Hf O O O O O O Hf O O O O O Hf O Hf O O Hf Hf O O Hf O O O O O O O O O Hf O O O O Hf O O Hf Hf Hf O O Hf O Hf Hf O O O O O Hf O O O O O Gd O Ra O Gd O O Gd O O Gd Gd Gd Ra O", "tags": "1000010001111101010001000001111010010001110111011001110010010001001010101112121211112221212222111111221111212121222121221211221211112222222211221111111111111111111", "positions_angstrom": [[5.209, 4.42, 10.312], [2.27, 1.735, 8.567], [4.449, 5.534, 6.37], [8.019, 7.15, 5.377], [8.524, 3.012, 6.601], [9.804, 7.156, 9.952], [5.318, 6.712, 5.629], [0.569, 9.319, 8.817], [6.514, 10.289, 7.867], [3.025, 0.777, 9.653], [1.515, 7.089, 12.638], [5.744, 8.872, 9.896], [4.318, 2.478, 15.332], [0.531, 1.032, 11.454], [6.81, 8.898, 8.685], [6.654, 5.853, 20.91], [5.598, 1.404, 6.004], [8.306, 9.054, 9.327], [6.651, 0.181, 6.269], [6.735, 7.722, 7.575], [9.37, 0.597, 8.021], [8.047, 1.47, 12.908], [8.494, 4.187, 7.714], [1.124, 5.967, 8.492], [9.398, 8.479, 7.068], [2.342, 7.92, 7.346], [1.857, 1.486, 6.979], [9.98, 3.605, 10.329], [4.51, 0.948, 10.257], [4.128, 6.444, 15.079], [7.956, 3.149, 12.67], [7.057, 4.287, 8.414], [4.63, 5.495, 12.57], [2.818, 5.676, 6.276], [5.484, 4.293, 8.759], [3.768, 3.874, 14.54], [4.62, 2.615, 6.502], [8.17, 0.663, 5.832], [8.886, 5.684, 7.298], [5.439, 10.194, 10.86], [2.086, 8.517, 13.154], [7.019, 6.003, 11.569], [1.88, 10.378, 6.747], [4.765, 9.724, 12.215], [3.238, 2.24, 16.566], [0.645, 6.316, 9.997], [4.791, 5.529, 7.965], [3.738, 5.437, 13.889], [6.923, 0.347, 10.955], [1.972, 9.331, 7.981], [1.638, 6.504, 7.026], [8.666, 3.452, 11.247], [9.614, 0.394, 10.981], [5.866, 4.915, 11.718], [9.27, 1.555, 6.697], [6.573, 7.714, 5.955], [1.745, 6.959, 11.018], [0.367, 1.914, 6.42], [4.869, 4.063, 5.77], [0.726, 0.688, 13.02], [4.868, 2.918, 8.104], [9.285, 6.987, 6.416], [3.149, 9.836, 8.973], [6.4, 3.556, 12.46], [9.59, 3.572, 8.742], [6.321, 9.27, 5.482], [8.233, 0.215, 11.863], [9.541, 9.507, 8.324], [2.043, 0.534, 10.962], [3.066, 2.214, 6.182], [0.264, 4.928, 10.738], [0.346, 6.641, 6.024], [3.124, 1.963, 18.584], [8.269, 4.558, 20.493], [10.144, 0.449, 20.865], [3.087, 0.813, 23.086], [8.342, 5.758, 18.823], [8.337, 9.905, 22.607], [4.736, 10.14, 20.483], [6.586, 7.5, 24.62], [9.799, 1.934, 18.606], [2.362, 10.482, 18.646], [6.84, 7.89, 17.198], [6.403, 2.041, 18.015], [10.087, 6.061, 23.097], [3.083, 4.686, 24.571], [8.34, 3.396, 24.193], [10.324, 0.085, 18.0], [4.838, 8.648, 24.191], [6.56, 0.323, 21.051], [1.338, 7.177, 22.805], [4.836, 1.931, 22.8], [4.837, 7.179, 22.802], [3.085, 9.937, 24.554], [4.746, 3.237, 18.397], [8.337, 10.061, 20.52], [10.186, 7.895, 17.249], [9.067, 10.359, 15.36], [8.019, 0.742, 18.988], [8.337, 8.333, 19.548], [10.085, 7.499, 24.62], [3.087, 6.06, 23.097], [1.671, 9.66, 15.548], [1.212, 4.321, 20.376], [4.229, 1.172, 14.397], [0.842, 8.346, 19.668], [6.586, 6.063, 23.094], [1.258, 9.225, 17.372], [10.091, 2.246, 24.614], [4.942, 0.769, 18.832], [8.337, 8.65, 24.192], [2.787, 7.828, 17.74], [8.342, 4.655, 22.614], [1.341, 1.93, 22.795], [1.332, 9.902, 22.607], [6.946, 3.261, 19.792], [6.589, 9.942, 24.563], [4.847, 6.025, 18.786], [4.842, 9.903, 22.608], [10.092, 4.689, 24.571], [1.509, 10.024, 20.487], [3.087, 2.243, 24.62], [5.291, 8.398, 19.628], [2.92, 3.315, 20.202], [4.832, 4.653, 22.614], [4.836, 3.396, 24.195], [3.134, 8.801, 20.855], [6.587, 4.689, 24.565], [10.071, 6.91, 19.037], [6.656, 7.017, 18.915], [3.405, 7.324, 19.574], [2.959, 5.855, 20.875], [8.336, 7.18, 22.803], [10.089, 0.811, 23.087], [6.587, 2.249, 24.616], [1.337, 8.646, 24.192], [6.587, 0.814, 23.088], [3.089, 7.497, 24.623], [10.086, 9.94, 24.562], [8.338, 1.93, 22.8], [10.052, 5.85, 20.937], [3.089, 0.814, 20.968], [1.34, 3.395, 24.193], [1.337, 4.651, 22.612], [5.822, 2.722, 15.97], [1.057, 5.57, 18.817], [8.487, 2.601, 17.295], [2.186, 5.806, 13.429], [4.904, 4.326, 20.313], [6.713, 0.438, 16.716], [4.723, 8.974, 15.966], [10.404, 7.26, 12.989], [8.355, 9.56, 17.207], [0.538, 2.486, 10.8], [8.457, 9.334, 12.655], [7.939, 1.797, 15.257], [9.875, 3.277, 20.25], [1.17, 2.697, 18.491], [8.609, 7.366, 11.635], [10.455, 9.355, 14.067], [2.978, 10.486, 13.101], [2.862, 5.084, 16.875], [8.524, 3.586, 14.077]]}, "structure_after_r2SCAN": {"cell_angstrom": [10.5, 10.5, 30.0], "elements": "O O Si O O O O O O Si Si O Si Si Si O O O Si O O O Si O O O Si Si O O Si O O O Si O Si O O Si O O O O O Si O Si O Si Si O O Si Si Si O O O O O Si O O O O Si Si O O O O Hf Hf O Hf O O Hf O Hf O O Hf Hf O Hf O Hf O O O O O O Hf O O O O O Hf O Hf O O Hf Hf O O Hf O O O O O O O O O Hf O O O O Hf O O Hf Hf Hf O O Hf O Hf Hf O O O O O Hf O O O O O Gd O Ra O Gd O O Gd O O Gd Gd Gd Ra O", "tags": "1000010001111101010001000001111010010001110111011001110010010001001010101112121211112221212222111111221111212121222121221211221211112222222211221111111111111111111", "positions_angstrom": [[5.192, 4.436, 10.32], [2.27, 1.735, 8.567], [4.449, 5.534, 6.37], [8.019, 7.15, 5.377], [8.524, 3.012, 6.601], [9.812, 7.172, 9.953], [5.318, 6.712, 5.629], [0.569, 9.319, 8.817], [6.514, 10.289, 7.867], [3.036, 0.784, 9.642], [1.511, 7.165, 12.68], [5.748, 8.895, 9.898], [4.097, 2.55, 15.455], [0.541, 1.062, 11.449], [6.81, 8.898, 8.685], [6.34, 5.811, 21.11], [5.598, 1.404, 6.004], [8.306, 9.057, 9.317], [6.651, 0.181, 6.269], [6.735, 7.722, 7.575], [9.37, 0.597, 8.021], [8.071, 1.475, 12.884], [8.494, 4.187, 7.714], [1.124, 5.967, 8.492], [9.398, 8.479, 7.068], [2.342, 7.92, 7.346], [1.857, 1.486, 6.979], [9.984, 3.635, 10.335], [4.53, 0.985, 10.2], [3.901, 6.37, 15.226], [7.953, 3.151, 12.694], [7.057, 4.287, 8.414], [4.614, 5.434, 12.7], [2.818, 5.676, 6.276], [5.484, 4.293, 8.759], [3.559, 3.844, 14.554], [4.62, 2.615, 6.502], [8.17, 0.663, 5.832], [8.886, 5.684, 7.298], [5.478, 10.257, 10.817], [2.132, 8.557, 13.246], [6.973, 5.963, 11.634], [1.88, 10.378, 6.747], [4.836, 9.843, 12.204], [2.928, 2.414, 16.598], [0.663, 6.346, 10.007], [4.791, 5.529, 7.965], [3.648, 5.406, 13.988], [6.957, 0.422, 10.865], [1.972, 9.331, 7.981], [1.638, 6.504, 7.026], [8.696, 3.501, 11.294], [9.64, 0.406, 10.956], [5.813, 4.879, 11.769], [9.27, 1.555, 6.697], [6.573, 7.714, 5.955], [1.735, 7.021, 11.047], [0.367, 1.914, 6.42], [4.869, 4.063, 5.77], [0.719, 0.741, 13.021], [4.868, 2.918, 8.104], [9.285, 6.987, 6.416], [3.149, 9.836, 8.973], [6.382, 3.494, 12.437], [9.59, 3.572, 8.742], [6.321, 9.27, 5.482], [8.238, 0.25, 11.81], [9.541, 9.507, 8.324], [2.055, 0.566, 10.953], [3.066, 2.214, 6.182], [0.278, 4.956, 10.74], [0.346, 6.641, 6.024], [2.711, 2.023, 18.549], [7.95, 4.536, 20.655], [9.788, 0.528, 21.066], [2.741, 0.831, 23.263], [8.033, 5.772, 19.036], [7.991, 9.922, 22.784], [4.381, 10.128, 20.614], [6.24, 7.518, 24.798], [9.509, 1.972, 18.631], [1.86, 10.629, 18.842], [6.487, 7.829, 17.422], [6.071, 1.962, 18.153], [9.741, 6.078, 23.274], [2.737, 4.704, 24.748], [7.994, 3.414, 24.371], [9.891, 0.077, 18.076], [4.492, 8.665, 24.368], [6.208, 0.32, 21.218], [0.992, 7.194, 22.982], [4.49, 1.949, 22.977], [4.492, 7.197, 22.98], [2.739, 9.955, 24.731], [4.445, 3.104, 18.591], [8.005, 10.118, 20.671], [9.89, 7.815, 17.439], [8.74, 10.305, 15.4], [7.65, 0.74, 19.122], [7.965, 8.357, 19.747], [9.74, 7.517, 24.797], [2.741, 6.078, 23.274], [1.347, 9.605, 15.783], [0.901, 4.542, 20.628], [4.098, 1.182, 14.583], [0.276, 8.536, 19.883], [6.24, 6.081, 23.271], [0.871, 9.247, 17.603], [9.745, 2.264, 24.791], [4.519, 0.674, 18.926], [7.991, 8.668, 24.369], [2.422, 7.894, 17.942], [7.996, 4.673, 22.791], [0.995, 1.948, 22.972], [0.987, 9.92, 22.784], [6.664, 3.24, 19.946], [6.243, 9.96, 24.74], [4.544, 5.968, 19.026], [4.496, 9.921, 22.785], [9.746, 4.706, 24.748], [1.162, 10.086, 20.692], [2.741, 2.261, 24.798], [4.936, 8.345, 19.841], [2.369, 3.342, 20.122], [4.487, 4.67, 22.792], [4.49, 3.414, 24.372], [2.735, 8.801, 20.87], [6.242, 4.707, 24.742], [9.695, 6.997, 19.262], [6.322, 7.006, 19.14], [3.093, 7.24, 19.675], [2.635, 5.844, 21.107], [7.99, 7.197, 22.98], [9.743, 0.829, 23.264], [6.241, 2.267, 24.794], [0.991, 8.664, 24.369], [6.241, 0.832, 23.266], [2.744, 7.514, 24.8], [9.74, 9.958, 24.739], [7.992, 1.948, 22.978], [9.717, 5.892, 21.147], [2.779, 0.808, 21.196], [0.994, 3.413, 24.37], [0.991, 4.669, 22.789], [5.579, 2.77, 16.132], [0.851, 5.787, 19.06], [8.148, 2.564, 17.357], [2.117, 5.83, 13.439], [4.545, 4.24, 20.456], [6.358, 0.419, 16.819], [4.355, 8.791, 16.126], [10.403, 7.337, 13.038], [7.974, 9.537, 17.321], [0.549, 2.512, 10.787], [8.392, 9.358, 12.589], [7.598, 1.783, 15.326], [9.657, 3.398, 20.226], [0.753, 2.641, 18.083], [8.583, 7.35, 11.651], [10.335, 9.479, 14.159], [3.021, 10.55, 13.093], [1.604, 5.06, 16.502], [8.435, 3.582, 14.139]]}, "run_times": ["melt and quench of 2 cells with the learned potential PET-MAD, 64 runs (163 atoms): 2,218 to 5,334 s each on 4 vCPUs (AMD EPYC, Intel Xeon).", "r²SCAN relaxation in VASP, 128 runs (163 atoms): 1,166 to 4,806 s each on 16 vCPUs (AMD EPYC, Intel Xeon).", "HSE06 single point in VASP, 4 runs (163 atoms): 1,309 to 2,585 s each on 16 vCPUs (AMD EPYC, Intel Xeon)."]}